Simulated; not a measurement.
{"material": "amorphous SiO₂/largely crystalline HfO₂ with an oxide layer of 75% Ce and 25% V", "family": "dipole layers between amorphous silica and largely crystalline hafnia", "design": {"dopant": "V", "codopant": "Ce", "share": 75}, "added_cations_1e14_per_cm2": {"Ce": 5.44, "V": 1.81}, "method": "Learned potentials made this structure. NEP89 quenched the two films, and PET-MAD relaxed them, and then, with every mass set to 25 u, melted the middle of the stack at 5000 K, held it at 3200 K for 4.5 ps, cooled it to 1400 K in 9 ps and then to 100 K, and relaxed it. r²SCAN at 500 eV (PAW, Γ point, dipole correction) then relaxed it for up to 12 steps, towards 0.12 eV/Å. Atoms tagged 0 stayed where the potentials put them, and those tagged 2 moved as one body. The undoped stacks' and crystalline oxides' values were calculated beforehand in the DFT code, with the same PAW files. A threshold shift is the vacuum step of a blank, which is the same stack with a layer of HfO₂, less this stack's.", "check_against_measurements": "This method missed its check: for six elements, differences between mean shifts were 0.32 V off, where 0.25 was allowed and predicting no change gives 0.44. That supports a large change's direction, and not its size. The other quantities are unchecked. No measured shift was compared for Ce. No measured shift was compared for V.", "limits": "There is no silicon channel, gate metal or fixed charge, and the layer was put at the interface by hand. The potentials have no explicit long-range electrostatics. PET-MAD's energies favour large dipoles more than r²SCAN's do, so it probably exaggerates differences between layers. The slab's free faces can set its gap. The melt's height is fixed by an assumed volume for each oxide, which the added thickness mostly repeats.", "note": "This is one small glass. Its step scatters from glass to glass by 0.6 to 1.2 V, depending on the layer, so only the mean of many is a prediction. A state's shares are as the DFT code divides it among the atoms, and another division would give other shares.", "zero_of_the_shifts": "The blank only adds HfO₂ to HfO₂, which should shift nothing, yet its vacuum step lies 0.26 ± 0.05 V from that of the stack with no layer, for an unknown cause. So the zero of these shifts is unsure by about that much, and those from the blank were mostly more negative than the measured ones.", "threshold_shift_of_all_cells_V": {"mean": -0.461, "standard_error": 0.061, "cells": 122, "mean_from_the_stack_with_no_layer": -0.198}, "r2SCAN": {"vacuum_step_hafnia_less_silica_eV": -0.902, "slab_gap_eV": 0.884, "highest_filled_state_shares": {"O": 0.95, "Si": 0.0, "Hf": 0.05, "Ce": 0.0, "V": 0.0}, "lowest_empty_state_shares": {"O": 0.04, "Si": 0.0, "Hf": 0.0, "Ce": 0.96, "V": 0.0}, "threshold_shift_V": -1.021, "largest_force_left_eV_per_angstrom": 0.163, "dopants": {"Ce": {"effective_coordination_number": 5.31, "oxygen_bond_angstrom": 2.244, "share_of_its_oxygens_on_Si": 0.39, "share_of_its_oxygens_on_Hf": 0.57}, "V": {"effective_coordination_number": 3.95, "oxygen_bond_angstrom": 1.719, "share_of_its_oxygens_on_Si": 0.0, "share_of_its_oxygens_on_Hf": 0.75}}, "Si_O_Si_bridges": 42, "oxygens_on_one_Si": 12, "O_O_bonds": 0}, "structure_from_the_learned_potentials": {"cell_angstrom": [10.5, 10.5, 30.0], "elements": "O O O O O Si O Si O O O O Si O Si O Si O Si O O O O Si O Si Si Si O Si O O O Si O Si Si O Si Si O O Si O O Si O Si O O O O O O O Si Si O O O O Si O O O O O O Si O O Si O O O O Hf O Hf Hf Hf Hf O O O O O O O Hf O O O O O O Hf O Hf Hf O O O O O O Hf O O O O Hf O Hf O O O Hf O Hf O O O O Hf O O O O O Hf Hf Hf O O Hf Hf O O Hf O Hf Hf Hf Ce O O Ce O Ce O O O V O Ce O O Ce V O O O O Ce O O O O", "tags": "1110100010101001100111111110100100011111110100100011001110100000010000101121112222212122212111212212111121221121212122222211221222121111121121121111111111111111111111111", "positions_angstrom": [[3.225, 2.302, 9.911], [2.459, 7.572, 9.953], [6.03, 6.253, 11.261], [7.817, 4.798, 8.218], [10.495, 4.66, 12.658], [1.522, 1.25, 6.467], [5.402, 3.393, 7.961], [4.64, 0.647, 6.598], [5.614, 10.175, 12.9], [2.52, 8.545, 5.647], [4.41, 4.649, 10.007], [1.077, 5.396, 6.948], [4.096, 0.924, 9.569], [9.558, 6.74, 8.179], [8.636, 4.002, 7.062], [9.646, 0.992, 9.757], [2.214, 6.499, 11.118], [3.071, 0.876, 6.353], [10.462, 2.067, 8.821], [1.404, 9.603, 13.304], [1.123, 7.2, 12.104], [7.778, 7.111, 9.724], [5.213, 0.881, 10.712], [8.956, 4.642, 12.081], [0.393, 2.674, 14.27], [0.375, 8.613, 12.558], [6.174, 10.268, 11.384], [1.106, 8.886, 6.364], [8.198, 5.759, 12.942], [4.436, 5.568, 5.966], [0.708, 10.421, 5.904], [0.658, 2.998, 9.913], [4.964, 9.688, 5.965], [10.241, 6.297, 6.76], [1.336, 2.779, 5.862], [6.18, 10.121, 14.414], [4.78, 5.307, 11.448], [7.723, 0.238, 11.291], [2.068, 3.317, 10.567], [9.346, 0.288, 11.234], [3.583, 6.321, 11.986], [9.093, 5.006, 10.477], [2.011, 4.146, 6.494], [10.076, 9.295, 11.311], [1.316, 8.785, 7.991], [4.153, 4.334, 8.446], [2.026, 2.935, 12.134], [5.995, 3.208, 6.437], [0.04, 7.7, 5.982], [4.352, 5.691, 7.587], [9.987, 7.991, 13.812], [6.439, 5.74, 15.396], [7.597, 3.036, 6.331], [9.241, 5.176, 6.092], [3.024, 10.184, 9.611], [1.154, 3.688, 13.272], [6.855, 7.596, 10.941], [9.753, 3.099, 7.803], [7.507, 8.145, 12.317], [5.626, 4.54, 5.572], [3.855, 8.33, 7.886], [4.02, 8.399, 6.256], [4.667, 7.1, 5.52], [5.421, 1.825, 5.833], [1.115, 1.322, 8.012], [5.941, 8.885, 10.53], [2.792, 3.655, 7.847], [5.012, 0.698, 8.183], [2.661, 8.774, 8.908], [3.067, 4.83, 5.452], [1.948, 4.996, 10.529], [8.626, 5.834, 9.148], [5.723, 5.772, 20.858], [9.339, 5.511, 20.854], [2.298, 2.031, 24.547], [2.302, 0.514, 20.871], [4.123, 10.021, 20.084], [7.878, 7.97, 19.837], [7.548, 8.429, 24.12], [2.296, 5.842, 23.024], [0.547, 8.43, 24.122], [0.548, 3.178, 24.122], [7.548, 6.956, 22.732], [9.372, 0.084, 20.862], [0.547, 9.68, 22.537], [0.079, 2.817, 19.316], [0.548, 1.707, 22.732], [5.798, 7.284, 24.546], [0.548, 4.43, 22.539], [2.174, 8.998, 17.554], [9.295, 9.723, 24.493], [5.896, 8.652, 15.078], [3.851, 5.098, 18.504], [2.254, 5.75, 20.928], [9.296, 2.031, 24.546], [2.52, 5.821, 16.23], [4.048, 8.428, 24.123], [7.546, 1.706, 22.732], [1.938, 1.84, 19.233], [5.797, 5.842, 23.024], [2.817, 1.721, 14.479], [2.288, 2.967, 17.495], [6.331, 6.334, 18.086], [4.958, 4.315, 12.696], [2.297, 7.282, 24.548], [7.516, 1.443, 19.316], [5.796, 0.593, 23.021], [9.297, 7.282, 24.547], [5.813, 0.26, 20.942], [8.62, 9.931, 18.281], [4.045, 4.428, 22.541], [0.654, 9.62, 20.434], [7.547, 9.679, 22.536], [1.167, 0.675, 14.528], [4.045, 9.678, 22.538], [9.891, 0.964, 12.616], [2.295, 9.724, 24.496], [2.296, 0.593, 23.022], [0.548, 6.957, 22.733], [9.297, 0.594, 23.021], [5.797, 2.033, 24.546], [5.796, 4.474, 24.498], [7.844, 7.952, 16.565], [2.616, 8.775, 19.571], [7.547, 3.178, 24.122], [4.047, 1.706, 22.733], [3.847, 8.174, 16.997], [4.047, 6.955, 22.736], [7.545, 4.429, 22.539], [2.294, 4.473, 24.499], [7.542, 6.019, 19.912], [9.298, 5.843, 23.023], [7.534, 9.952, 20.15], [2.38, 3.328, 20.438], [5.682, 9.257, 18.879], [9.344, 7.989, 17.974], [3.991, 4.704, 20.501], [9.297, 4.472, 24.495], [0.067, 8.04, 19.564], [7.733, 5.064, 16.853], [5.798, 9.724, 24.495], [0.6, 4.584, 20.366], [5.85, 8.06, 17.247], [4.047, 3.178, 24.123], [8.619, 1.974, 14.228], [0.772, 0.195, 18.656], [3.55, 0.68, 18.549], [4.341, 5.199, 14.563], [7.352, 4.133, 18.851], [7.792, 7.35, 14.261], [4.329, 3.771, 15.84], [7.768, 10.482, 14.353], [8.292, 3.224, 12.503], [6.349, 2.723, 19.082], [10.0, 0.878, 15.82], [0.626, 6.406, 14.964], [2.058, 4.799, 14.027], [8.308, 3.12, 16.395], [9.32, 1.457, 17.806], [2.502, 4.753, 17.565], [5.556, 0.76, 15.36], [8.898, 6.029, 18.234], [1.168, 5.234, 18.463], [2.138, 10.444, 16.176], [3.882, 1.609, 16.248], [5.144, 3.01, 20.25], [0.578, 7.977, 16.804], [5.608, 2.431, 17.667], [9.293, 5.771, 15.58]]}, "structure_after_r2SCAN": {"cell_angstrom": [10.5, 10.5, 30.0], "elements": "O O O O O Si O Si O O O O Si O Si O Si O Si O O O O Si O Si Si Si O Si O O O Si O Si Si O Si Si O O Si O O Si O Si O O O O O O O Si Si O O O O Si O O O O O O Si O O Si O O O O Hf O Hf Hf Hf Hf O O O O O O O Hf O O O O O O Hf O Hf Hf O O O O O O Hf O O O O Hf O Hf O O O Hf O Hf O O O O Hf O O O O O Hf Hf Hf O O Hf Hf O O Hf O Hf Hf Hf Ce O O Ce O Ce O O O V O Ce O O Ce V O O O O Ce O O O O", "tags": "1110100010101001100111111110100100011111110100100011001110100000010000101121112222212122212111212212111121221121212122222211221222121111121121121111111111111111111111111", "positions_angstrom": [[3.233, 2.308, 9.831], [2.521, 7.566, 9.951], [5.837, 6.491, 11.304], [7.817, 4.798, 8.218], [10.533, 4.601, 12.658], [1.522, 1.25, 6.467], [5.402, 3.393, 7.961], [4.64, 0.647, 6.598], [5.646, 10.137, 12.805], [2.52, 8.545, 5.647], [4.455, 4.646, 10.003], [1.077, 5.396, 6.948], [4.1, 0.927, 9.551], [9.558, 6.74, 8.179], [8.636, 4.002, 7.062], [9.62, 0.962, 9.674], [2.181, 6.432, 11.02], [3.071, 0.876, 6.353], [10.462, 2.067, 8.821], [1.483, 9.487, 13.119], [1.041, 7.102, 11.964], [7.672, 7.034, 9.66], [5.216, 0.954, 10.696], [9.002, 4.586, 12.022], [0.546, 2.52, 14.173], [0.372, 8.562, 12.401], [6.2, 10.327, 11.298], [1.106, 8.886, 6.364], [8.166, 5.705, 12.792], [4.436, 5.568, 5.966], [0.708, 10.421, 5.904], [0.632, 2.935, 9.969], [4.964, 9.688, 5.965], [10.241, 6.297, 6.76], [1.336, 2.779, 5.862], [6.3, 10.052, 14.283], [4.78, 5.33, 11.426], [7.744, 0.307, 11.258], [2.084, 3.302, 10.486], [9.362, 0.254, 11.136], [3.465, 6.173, 11.992], [9.179, 5.008, 10.437], [2.011, 4.146, 6.494], [10.073, 9.25, 11.163], [1.316, 8.785, 7.991], [4.153, 4.334, 8.446], [2.141, 2.97, 12.056], [5.995, 3.208, 6.437], [0.04, 7.7, 5.982], [4.352, 5.691, 7.587], [9.994, 7.973, 13.658], [6.458, 5.749, 15.322], [7.597, 3.036, 6.331], [9.241, 5.176, 6.092], [3.032, 10.18, 9.621], [1.22, 3.609, 13.212], [6.818, 7.669, 10.841], [9.753, 3.099, 7.803], [7.59, 8.196, 12.143], [5.626, 4.54, 5.572], [3.855, 8.33, 7.886], [4.02, 8.399, 6.256], [4.667, 7.1, 5.52], [5.421, 1.825, 5.833], [1.115, 1.322, 8.012], [5.995, 8.993, 10.373], [2.792, 3.655, 7.847], [5.012, 0.698, 8.183], [2.661, 8.774, 8.908], [3.067, 4.83, 5.452], [1.946, 4.97, 10.34], [8.626, 5.834, 9.148], [6.051, 5.739, 20.573], [9.727, 5.514, 20.556], [2.653, 1.982, 24.238], [2.603, 0.442, 20.598], [4.478, 9.993, 19.815], [8.31, 7.902, 19.555], [7.903, 8.379, 23.811], [2.651, 5.793, 22.716], [0.902, 8.38, 23.814], [0.903, 3.129, 23.813], [7.903, 6.906, 22.423], [9.715, 0.031, 20.519], [0.902, 9.631, 22.229], [0.383, 2.742, 19.155], [0.903, 1.658, 22.424], [6.154, 7.234, 24.237], [0.903, 4.381, 22.231], [2.265, 8.745, 17.366], [9.65, 9.673, 24.184], [5.908, 8.603, 14.938], [4.064, 5.024, 18.177], [2.601, 5.732, 20.596], [9.652, 1.982, 24.237], [2.629, 5.937, 16.007], [4.403, 8.379, 23.814], [7.902, 1.656, 22.423], [2.283, 1.81, 19.022], [6.152, 5.793, 22.715], [3.016, 1.558, 14.307], [2.427, 2.812, 17.221], [6.604, 6.203, 17.932], [5.106, 4.38, 12.672], [2.652, 7.232, 24.24], [7.707, 1.311, 18.874], [6.152, 0.544, 22.713], [9.652, 7.232, 24.239], [6.177, 0.222, 20.645], [8.961, 9.873, 18.015], [4.4, 4.379, 22.232], [1.023, 9.561, 20.133], [7.902, 9.63, 22.227], [1.364, 0.517, 14.422], [4.4, 9.629, 22.23], [9.986, 0.891, 12.498], [2.65, 9.674, 24.188], [2.652, 0.544, 22.714], [0.903, 6.907, 22.424], [9.652, 0.544, 22.712], [6.152, 1.983, 24.238], [6.152, 4.425, 24.19], [7.967, 7.934, 16.339], [2.966, 8.775, 19.327], [7.902, 3.128, 23.814], [4.403, 1.657, 22.424], [3.999, 7.998, 16.863], [4.402, 6.905, 22.427], [7.9, 4.38, 22.23], [2.649, 4.424, 24.19], [7.895, 5.938, 19.699], [9.653, 5.793, 22.714], [7.869, 9.879, 19.871], [2.73, 3.295, 20.208], [5.983, 9.123, 18.639], [9.513, 7.914, 17.662], [4.322, 4.686, 20.192], [9.652, 4.422, 24.187], [0.628, 8.095, 18.898], [7.893, 4.951, 16.652], [6.153, 9.674, 24.187], [0.95, 4.532, 20.078], [5.992, 7.885, 17.056], [4.402, 3.128, 23.815], [8.726, 1.801, 14.11], [1.112, 0.193, 18.406], [3.998, 0.805, 18.374], [4.406, 5.344, 14.465], [7.76, 4.021, 18.692], [7.837, 7.37, 14.082], [4.144, 3.868, 15.734], [7.912, 10.205, 14.168], [8.393, 3.144, 12.425], [6.637, 2.696, 18.724], [10.171, 0.713, 15.656], [0.681, 6.343, 14.717], [2.1, 4.721, 13.982], [8.563, 3.027, 16.153], [9.668, 1.401, 17.649], [2.774, 4.643, 17.181], [5.87, 0.813, 15.19], [9.14, 5.944, 17.94], [1.423, 5.067, 18.122], [2.366, 10.266, 16.028], [4.096, 1.576, 16.063], [5.461, 2.977, 19.902], [0.664, 7.878, 16.344], [5.928, 2.727, 17.24], [9.323, 5.72, 15.322]]}, "run_times": ["melt and quench of 2 cells with the learned potential PET-MAD, 64 runs (169 atoms): 2,076 to 7,426 s each on 4 vCPUs (AMD EPYC, Intel Xeon).", "r²SCAN relaxation, 126 runs (169 atoms): 527 to 4,284 s each on 16 vCPUs (AMD EPYC, Intel Xeon).", "HSE06 single point, 4 runs (169 atoms): 1,064 to 1,341 s each on 16 vCPUs (AMD EPYC, Intel Xeon).", "r²SCAN relaxation, with no result as it passed its time limit: 21,604 s on 16 vCPUs (Intel Xeon)."]}